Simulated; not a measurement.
{"property": "adsorption energy", "adsorbate": "CF3COOH", "adsorbate_name": "trifluoroacetic acid", "adsorbate_formula": "C2HF3O2", "surface": "bare Ir(111)", "series": ["Adsorption of the carboxylic acids, RCOOH, on bare Ir(111), changing the group R", "Adsorption of CF3COOH on the close-packed faces of bare metals, changing the metal"], "definition": "The energy of the slab with one adsorbate, less those of the relaxed clean slab and the free adsorbate, so that a negative one means binding. It has no zero-point, thermal or spin–orbit term.", "method": "Plane-wave PAW DFT, with a dipole correction and Gaussian smearing of 0.2 eV, extrapolated to none. r²SCAN+rVV10 relaxed the slabs at a cutoff of 570 eV with a shifted 2×2 mesh, and their energies are single points with a shifted 3×3 mesh. rev-vdW-DF2 and vdW-DF2 each relaxed the lowest structure and its references again, with no search of its own (so a looser form may be lower in it) and with the slab scaled to its own lattice, at 510 eV (570 for vdW-DF2). The free adsorbate is in a box, at Γ with 0.01 eV of smearing. The DFT code's cutoffs are the middle of a smooth edge, and its single points have its search for lower electronic states. The slab's runs have no spin.", "slab": "The slab was cut from the bulk crystal, with 4 atomic layers. The lowest 2 are held at the bulk's places. Its cell has 64 Ir, and one adsorbate on one side, which is 0.98 per nm².", "search": "The learned potential PET-MAD with D3 and another learned potential proposed poses from 240 starts and 48 further moves. DFT took a few steps in 10 trials, and went on to relax 5. The search was for the whole molecule, and didn't look for its reactions, whose products may lie much lower. Starts were put in contact, so a barrier may lie between the gas and a structure here.", "known_errors": "Against 16 measured energies of NH₃ and small organic molecules on Cu, Ag, Au and Pt, r²SCAN+rVV10 failed our check. It missed them by 0.22 eV on average (31% of their mean), always binding too strongly, and changes between like cases by 0.22 eV (42%). The other methods' errors in the energies were 11% in rev-vdW-DF2, 34% in vdW-DF2 and 55% in RPBE (4 cases). None of those adsorbates had F. Against the RPA on its own structures, on Cu, Ru, Mo and TiN, r²SCAN+rVV10 bound molecules more strongly by 0.42 eV on average (44%, in 38 cases), and atoms and radicals by 0.45 eV (12%, in 17). rev-vdW-DF2 did so by 21% and 13%. In 70 random cases, two searches that were at least as thorough as this one differed by over 0.05 eV in five (by up to 1.2 eV, or about 50%), and in a sixth only one of them found a minimum with the molecule whole. So a lower structure is missed in a few per cent or more. In 25 cases, 1.3 to 2 times the area moved the energy by 0.02 eV on average (1%), and 0.19 at most. On ten metallic faces two more held layers moved CO's and O's energies by 0.06 eV on average (2%), and by 0.13 at most. ", "in_r²SCAN+rVV10": {"geometry": {"about": "A bond here is a distance within 0.4 Å of the sum of two covalent radii, or 0.3 Å with H.", "binding": "1 of its C is bonded to 1 Ir of the surface; 2 of its O are each bonded to 1 Ir of the surface.", "bonds_to_the_surface": {"adsorbate C (which had bonds to 1 C and 2 O) to surface Ir": {"ang": [2.1], "bond_index_ICOBI": [0.61]}, "adsorbate O (which had bonds to 1 C) to surface Ir": {"ang": [2.05], "bond_index_ICOBI": [0.43]}, "adsorbate O (which had bonds to 1 C and 1 H) to surface Ir": {"ang": [2.18], "bond_index_ICOBI": [0.27]}}, "height_of_its_lowest_C_over_the_outermost_Ir_ang": 1.98, "its_most_changed_bonds_free_and_adsorbed_ang": {"C–O": [[1.335, 1.514], [1.194, 1.336]], "C–F": [[1.326, 1.336], [1.34, 1.347], [1.34, 1.336]], "C–C": [[1.545, 1.538]]}, "largest_move_in_the_slab_but_for_H_ang": {"Ir": 0.11}, "shortest_distance_to_its_periodic_images_ang": 6.98}, "parts_of_the_energy_eV": {"straining_the_slab": 0.17, "straining_the_adsorbate": 2.94, "joining_the_two_in_those_shapes": -4.05}, "rVV10's_term_within_the_whole_eV": -0.51, "bader_charges_e": {"net_on_the_adsorbate's_atoms": -0.64, "at_its_closest_bonds_before_and_after": {"adsorbate C (which had bonds to 1 C and 2 O)": [1.75, 0.94], "adsorbate O (which had bonds to 1 C)": [-1.18, -1.06], "adsorbate O (which had bonds to 1 C and 1 H)": [-1.14, -1.02], "surface Ir": [-0.07, 0.04]}}, "dipole_of_the_free_adsorbate_debye": 2.21, "work_function_clean_and_covered_eV": [5.63, 5.66], "d_band_centre_of_the_clean_site_from_the_fermi_level_eV": {"Ir": -2.32}, "other_relaxed_structures": [{"binding": "1 of its C is bonded to 1 Ir of the surface; 2 of its O are each bonded to 1 Ir of the surface.", "closest_bonds": ["adsorbate C (which had bonds to 1 C and 2 O) to surface Ir, 2.12 Å", "adsorbate O (which had bonds to 1 C) to surface Ir, 2.04 Å"], "energy_from_the_same_zero_eV": -0.88}, {"binding": "1 of its O is bonded to 1 Ir of the surface.", "closest_bonds": ["adsorbate O (which had bonds to 1 C) to surface Ir, 2.17 Å"], "energy_from_the_same_zero_eV": -0.85}], "structure": {"about": "In Å, from the slab's nearest atom, with z along the outward normal.", "cell_ang": [[10.844, 0.0, 0.0], [-5.422, 9.391, 0.0], [0.0, 0.0, 28.0]], "adsorbate": ["O -0.78 -2.47 2.06", "C 0.57 -1.79 1.94", "O 0.36 -0.47 1.97", "C 1.36 -2.25 3.17", "F 0.71 -1.90 4.29", "F 1.52 -3.58 3.19", "F 2.57 -1.68 3.20", "H -1.32 -1.87 2.60"], "nearest_atoms_of_the_slab": ["Ir 0.00 0.00 0.00", "Ir 1.32 -2.38 0.06", "Ir -1.41 -2.41 -0.02", "Ir 2.73 -0.02 -0.07", "Ir -0.02 -4.77 -0.07", "Ir -2.76 -0.02 -0.05", "Ir 1.34 2.33 -0.06", "Ir 2.69 -4.72 -0.05", "Ir 4.04 -2.39 -0.05", "Ir -2.74 -4.75 -0.06", "Ir -1.39 2.34 -0.05", "Ir -4.12 -2.39 -0.05"]}}, "as_the_other_functionals_relaxed_it": {"rev-vdW-DF2": {"lattice_longer_by_percent": 0.6, "bond_from_its_C_to_Ir_ang": 2.12}, "vdW-DF2": {"lattice_longer_by_percent": 4.0, "bond_from_its_C_to_Ir_ang": 2.17}}, "orbital_levels_from_the_vacuum_eV": {"about": "An empty level within 1.2 eV of the vacuum is left out.", "r²SCAN+rVV10": {"free_adsorbate": {"highest_filled": -7.88, "lowest_empty": -2.14}}}, "runs_below": "They are those on the slab with its adsorbate, and any that ran out of memory. The references' had like inputs, and are left out with their warnings. The first steps were stopped after six on purpose, which the DFT code can call a failure.", "run_times": ["relaxations with a learned potential, and not DFT (72 atoms): 22 s on one shared H100.", "search for poses with the learned potential PET-MAD-S 1.6.0 and D3 (72 atoms): 844 s on 16 vCPUs (Intel Xeon).", "r²SCAN+rVV10 first steps from several poses in the DFT code, 3 runs (72 atoms): 347 to 1,305 s each on 8 vCPUs (AMD EPYC, Intel Xeon).", "r²SCAN+rVV10 relaxation, 3 runs (72 atoms): 325 to 2,017 s each on 8 vCPUs (AMD EPYC, Intel Xeon).", "r²SCAN+rVV10 single point, 3 runs (72 atoms): 364 to 1,150 s each on 8 vCPUs (AMD EPYC, Intel Xeon).", "rev-vdW-DF2 relaxation (72 atoms): 121 s on 8 vCPUs (AMD EPYC).", "rev-vdW-DF2 single point (72 atoms): 114 s on 8 vCPUs (AMD EPYC).", "vdW-DF2 relaxation (72 atoms): 295 s on 8 vCPUs (Intel Xeon).", "vdW-DF2 single point (72 atoms): 246 s on 8 vCPUs (Intel Xeon)."]}